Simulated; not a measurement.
{"material": "amorphous SiO₂/largely crystalline HfO₂ with an oxide layer of 50% Al and 50% Y", "family": "dipole layers between amorphous silica and largely crystalline hafnia", "design": {"dopant": "Y", "codopant": "Al", "share": 50}, "added_cations_1e14_per_cm2": {"Al": 3.63, "Y": 3.63}, "method": "Learned potentials made this structure. NEP89 quenched the two films, and PET-MAD relaxed them, and then, with every mass set to 25 u, melted the middle of the stack at 5000 K, held it at 3200 K for 4.5 ps, cooled it to 1400 K in 9 ps and then to 100 K, and relaxed it. r²SCAN at 500 eV (PAW, Γ point, dipole correction) then relaxed it for up to 12 steps, towards 0.12 eV/Å. Atoms tagged 0 stayed where the potentials put them, and those tagged 2 moved as one body. The undoped stacks' and crystalline oxides' values were calculated beforehand in the DFT code, with the same PAW files. A threshold shift is the vacuum step of a blank, which is the same stack with a layer of HfO₂, less this stack's.", "check_against_measurements": "This method missed its check: for six elements, differences between mean shifts were 0.32 V off, where 0.25 was allowed and predicting no change gives 0.44. That supports a large change's direction, and not its size. The other quantities are unchecked. Measured with Al alone, in other stacks: +40 mV for each 10¹⁴/cm² (Suarez-Segovia et al., IEEE Electron Device Letters), and +0.12 V for 0.56 nm of its oxide (Zheng et al., IEEE Transactions on Electron Devices, 2022). Measured with Y alone, in other stacks: −0.14 V for 0.1 nm of its oxide, and −0.22 V for 0.7 nm (Zheng et al., IEEE Transactions on Electron Devices, 2022).", "limits": "There is no silicon channel, gate metal or fixed charge, and the layer was put at the interface by hand. The potentials have no explicit long-range electrostatics. PET-MAD's energies favour large dipoles more than r²SCAN's do, so it probably exaggerates differences between layers. The slab's free faces can set its gap. The melt's height is fixed by an assumed volume for each oxide, which the added thickness mostly repeats.", "note": "This is one small glass. Its step scatters from glass to glass by 0.6 to 1.2 V, depending on the layer, so only the mean of many is a prediction. A state's shares are as the DFT code divides it among the atoms, and another division would give other shares.", "zero_of_the_shifts": "The blank only adds HfO₂ to HfO₂, which should shift nothing, yet its vacuum step lies 0.26 ± 0.05 V from that of the stack with no layer, for an unknown cause. So the zero of these shifts is unsure by about that much, and those from the blank were mostly more negative than the measured ones. This layer's mean shift is negative from the blank and positive from the stack with no layer, so the calculation doesn't show which way it moves a threshold.", "threshold_shift_of_all_cells_V": {"mean": -0.181, "standard_error": 0.07, "cells": 128, "mean_from_the_stack_with_no_layer": 0.084}, "r2SCAN": {"vacuum_step_hafnia_less_silica_eV": -0.389, "slab_gap_eV": 3.932, "highest_filled_state_shares": {"O": 0.96, "Si": 0.0, "Hf": 0.04, "Y": 0.0, "Al": 0.0}, "lowest_empty_state_shares": {"O": 0.51, "Si": 0.06, "Hf": 0.38, "Y": 0.04, "Al": 0.01}, "threshold_shift_V": -1.251, "largest_force_left_eV_per_angstrom": 0.115, "dopants": {"Al": {"effective_coordination_number": 4.14, "oxygen_bond_angstrom": 1.794, "share_of_its_oxygens_on_Si": 0.38, "share_of_its_oxygens_on_Hf": 0.62}, "Y": {"effective_coordination_number": 4.51, "oxygen_bond_angstrom": 2.22, "share_of_its_oxygens_on_Si": 0.37, "share_of_its_oxygens_on_Hf": 0.74}}, "Si_O_Si_bridges": 40, "oxygens_on_one_Si": 15, "O_O_bonds": 0}, "HSE06_on_that_structure": {"vacuum_step_hafnia_less_silica_eV": -0.455, "slab_gap_eV": 4.996}, "structure_from_the_learned_potentials": {"cell_angstrom": [10.5, 10.5, 29.0], "elements": "O O Si O Si O Si O O O O Si O Si O O Si O O O O O O Si O O O O Si O O O Si Si Si O O Si O O Si O Si O O Si Si O O Si O Si Si O Si Si O O O O O O O O O O O Si O O Si Si O O Hf Hf O O O Hf Hf O O O O Hf Hf O Hf O Hf Hf O O O O O O O Hf Hf O O O O O O O O O Hf Hf O O O Hf Hf O O Hf O Hf O O O O Hf O Hf Hf O Hf Hf O O O O O Hf O Hf O O O O O O O O Y O Al Al O O Al O Y Y Al Y O O O", "tags": "00001100111011010101000000110000100001011011001110101111010001100100101011122122111212212221211121221111211112211212122221222111222112221212122111111111111111111111", "positions_angstrom": [[2.664, 7.051, 7.506], [5.564, 3.476, 7.978], [6.219, 0.589, 7.007], [2.446, 10.055, 8.917], [4.34, 3.073, 14.495], [8.668, 9.17, 12.123], [6.163, 3.412, 6.477], [1.375, 8.033, 5.473], [0.231, 9.742, 10.474], [6.84, 6.654, 10.108], [1.844, 7.908, 14.722], [8.824, 4.387, 7.295], [4.686, 4.43, 15.316], [1.299, 3.446, 14.12], [7.292, 1.156, 8.12], [0.902, 5.32, 10.791], [5.41, 6.345, 5.984], [4.224, 7.14, 9.842], [6.736, 7.254, 5.674], [0.617, 9.79, 13.228], [0.376, 8.959, 7.725], [8.032, 5.595, 7.975], [9.531, 3.603, 8.535], [0.558, 3.048, 8.557], [3.46, 4.846, 8.556], [6.916, 9.828, 6.273], [5.136, 1.764, 15.108], [5.816, 0.688, 10.346], [0.179, 8.973, 6.126], [4.008, 6.889, 5.289], [3.392, 2.081, 8.578], [5.607, 4.732, 5.66], [0.685, 3.815, 11.328], [7.649, 8.38, 6.465], [3.836, 6.4, 8.433], [9.908, 4.815, 6.154], [5.872, 1.86, 6.01], [1.92, 9.461, 14.219], [5.21, 6.528, 7.582], [1.434, 7.649, 9.707], [8.226, 2.891, 11.864], [7.77, 8.082, 8.075], [5.463, 6.956, 10.916], [9.438, 6.832, 9.782], [9.162, 8.438, 5.827], [3.307, 0.58, 7.955], [8.012, 6.801, 9.034], [1.906, 10.379, 15.592], [9.672, 3.598, 11.82], [0.934, 4.253, 6.049], [8.148, 1.875, 16.424], [4.21, 3.451, 8.841], [7.097, 1.256, 9.702], [3.272, 9.81, 13.433], [1.097, 9.156, 9.183], [10.265, 9.136, 11.977], [0.987, 2.714, 5.427], [4.586, 3.398, 10.368], [1.383, 4.032, 7.578], [1.86, 5.415, 5.416], [4.829, 0.07, 7.703], [1.057, 2.872, 10.063], [0.2, 7.55, 11.99], [2.594, 0.757, 6.5], [7.766, 3.491, 6.495], [7.924, 2.154, 13.259], [0.278, 0.039, 5.62], [2.464, 6.873, 5.886], [5.78, 8.351, 11.747], [0.528, 1.597, 7.809], [0.352, 6.798, 10.569], [1.073, 1.298, 6.279], [9.943, 5.234, 18.338], [2.725, 3.045, 14.893], [7.411, 0.706, 18.037], [2.442, 8.762, 23.29], [0.972, 8.765, 21.896], [2.177, 0.632, 19.308], [8.942, 8.773, 21.689], [2.444, 1.76, 23.289], [9.067, 8.797, 19.55], [8.726, 10.231, 14.88], [2.674, 4.134, 19.062], [1.296, 0.013, 23.71], [6.503, 10.209, 16.346], [2.443, 5.258, 23.287], [10.36, 3.511, 22.174], [0.174, 2.398, 17.502], [7.696, 5.263, 23.274], [3.741, 7.01, 23.66], [5.106, 7.012, 22.184], [0.245, 1.761, 19.384], [3.74, 0.011, 23.665], [5.1, 3.483, 20.065], [5.109, 5.098, 17.742], [7.539, 4.582, 19.131], [8.943, 1.762, 21.692], [4.158, 8.998, 18.114], [0.975, 5.26, 21.891], [5.104, 0.012, 22.187], [1.3, 5.571, 19.26], [9.653, 7.411, 16.039], [4.575, 10.475, 20.172], [8.652, 1.958, 18.968], [3.688, 8.766, 21.704], [5.553, 1.297, 18.251], [10.156, 6.974, 20.091], [0.208, 3.585, 20.119], [7.071, 3.904, 11.502], [6.218, 8.763, 21.891], [5.107, 3.511, 22.184], [8.092, 8.64, 15.938], [1.922, 5.706, 17.153], [6.22, 1.76, 21.897], [0.853, 4.944, 14.553], [10.361, 7.012, 22.173], [2.947, 9.22, 19.72], [8.993, 7.015, 23.642], [6.55, 0.01, 23.709], [7.695, 8.763, 23.276], [8.946, 5.264, 21.689], [8.814, 3.634, 17.656], [1.296, 3.512, 23.711], [8.991, 0.015, 23.652], [3.692, 1.759, 21.703], [7.802, 7.208, 19.386], [3.408, 4.22, 17.192], [2.151, 7.397, 19.456], [7.698, 1.761, 23.28], [10.358, 0.015, 22.177], [3.74, 3.508, 23.66], [5.978, 8.14, 18.798], [4.019, 1.85, 19.49], [6.22, 5.263, 21.89], [6.551, 3.516, 23.705], [1.298, 7.009, 23.705], [3.448, 2.24, 17.469], [8.991, 3.514, 23.645], [0.836, 6.538, 15.657], [3.692, 5.258, 21.704], [7.186, 1.086, 14.737], [0.974, 1.763, 21.895], [6.552, 7.014, 23.704], [10.251, 10.379, 20.07], [7.184, 9.668, 19.408], [5.12, 5.795, 11.954], [7.954, 4.578, 16.198], [4.711, 3.042, 12.96], [5.276, 6.694, 19.958], [4.223, 0.328, 16.582], [6.37, 10.245, 13.4], [5.361, 4.089, 11.716], [7.177, 8.721, 12.916], [8.29, 1.786, 10.573], [1.683, 3.474, 12.537], [8.767, 5.748, 19.744], [6.623, 7.574, 17.024], [6.369, 5.781, 15.788], [10.405, 0.886, 15.866], [5.789, 4.982, 19.408], [4.754, 10.362, 12.067], [7.227, 7.666, 14.343], [9.024, 9.677, 17.634], [0.202, 2.375, 14.481]]}, "structure_after_r2SCAN": {"cell_angstrom": [10.5, 10.5, 29.0], "elements": "O O Si O Si O Si O O O O Si O Si O O Si O O O O O O Si O O O O Si O O O Si Si Si O O Si O O Si O Si O O Si Si O O Si O Si Si O Si Si O O O O O O O O O O O Si O O Si Si O O Hf Hf O O O Hf Hf O O O O Hf Hf O Hf O Hf Hf O O O O O O O Hf Hf O O O O O O O O O Hf Hf O O O Hf Hf O O Hf O Hf O O O O Hf O Hf Hf O Hf Hf O O O O O Hf O Hf O O O O O O O O Y O Al Al O O Al O Y Y Al Y O O O", "tags": "00001100111011010101000000110000100001011011001110101111010001100100101011122122111212212221211121221111211112211212122221222111222112221212122111111111111111111111", "positions_angstrom": [[2.664, 7.051, 7.506], [5.564, 3.476, 7.978], [6.219, 0.589, 7.007], [2.446, 10.055, 8.917], [4.35, 3.158, 14.452], [8.629, 9.244, 12.062], [6.163, 3.412, 6.477], [1.375, 8.033, 5.473], [0.212, 9.769, 10.443], [6.82, 6.696, 10.103], [1.874, 7.965, 14.602], [8.824, 4.387, 7.295], [4.674, 4.535, 15.242], [1.316, 3.464, 14.082], [7.292, 1.156, 8.12], [0.921, 5.357, 10.775], [5.41, 6.345, 5.984], [4.211, 7.161, 9.824], [6.736, 7.254, 5.674], [0.572, 9.839, 13.184], [0.376, 8.959, 7.725], [8.032, 5.595, 7.975], [9.531, 3.603, 8.535], [0.558, 3.048, 8.557], [3.46, 4.846, 8.556], [6.916, 9.828, 6.273], [5.16, 1.872, 15.077], [5.823, 0.69, 10.311], [0.179, 8.973, 6.126], [4.008, 6.889, 5.289], [3.392, 2.081, 8.578], [5.607, 4.732, 5.66], [0.703, 3.855, 11.31], [7.649, 8.38, 6.465], [3.836, 6.4, 8.433], [9.908, 4.815, 6.154], [5.872, 1.86, 6.01], [1.887, 9.541, 14.163], [5.21, 6.528, 7.582], [1.427, 7.669, 9.709], [8.229, 2.993, 11.838], [7.77, 8.082, 8.075], [5.444, 7.022, 10.911], [9.43, 6.83, 9.77], [9.162, 8.438, 5.827], [3.307, 0.58, 7.955], [8.002, 6.803, 9.035], [1.858, 10.429, 15.546], [9.688, 3.668, 11.793], [0.934, 4.253, 6.049], [8.153, 2.011, 16.341], [4.21, 3.451, 8.841], [7.106, 1.273, 9.7], [3.216, 9.936, 13.359], [1.091, 9.167, 9.179], [10.225, 9.179, 11.946], [0.987, 2.714, 5.427], [4.618, 3.416, 10.357], [1.383, 4.032, 7.578], [1.86, 5.415, 5.416], [4.829, 0.07, 7.703], [1.068, 2.89, 10.057], [0.144, 7.588, 11.972], [2.594, 0.757, 6.5], [7.766, 3.491, 6.495], [7.916, 2.254, 13.218], [0.278, 0.039, 5.62], [2.464, 6.873, 5.886], [5.743, 8.428, 11.718], [0.528, 1.597, 7.809], [0.338, 6.823, 10.565], [1.073, 1.298, 6.279], [9.911, 5.427, 18.229], [2.745, 3.072, 14.833], [7.404, 0.867, 17.965], [2.403, 8.972, 23.207], [0.933, 8.976, 21.813], [2.157, 0.827, 19.228], [8.904, 8.984, 21.606], [2.405, 1.971, 23.206], [9.06, 8.976, 19.48], [8.712, 10.328, 14.819], [2.638, 4.33, 18.983], [1.258, 0.224, 23.627], [6.496, 10.335, 16.302], [2.404, 5.469, 23.204], [10.321, 3.722, 22.091], [0.166, 2.569, 17.437], [7.658, 5.474, 23.191], [3.702, 7.221, 23.577], [5.067, 7.223, 22.101], [0.215, 1.97, 19.33], [3.701, 0.222, 23.582], [5.076, 3.689, 19.98], [5.078, 5.275, 17.655], [7.51, 4.773, 19.036], [8.904, 1.973, 21.609], [4.154, 9.187, 18.048], [0.936, 5.471, 21.808], [5.065, 0.223, 22.104], [1.272, 5.784, 19.155], [9.677, 7.536, 15.928], [4.553, 10.675, 20.088], [8.624, 2.141, 18.889], [3.65, 8.977, 21.621], [5.556, 1.478, 18.177], [10.138, 7.158, 19.996], [0.14, 3.806, 20.027], [7.09, 4.029, 11.492], [6.18, 8.974, 21.808], [5.068, 3.722, 22.1], [8.101, 8.745, 15.887], [1.906, 5.897, 17.071], [6.182, 1.971, 21.814], [0.872, 4.96, 14.528], [10.323, 7.223, 22.09], [2.925, 9.426, 19.643], [8.955, 7.226, 23.559], [6.511, 0.221, 23.626], [7.657, 8.974, 23.192], [8.908, 5.475, 21.606], [8.794, 3.813, 17.575], [1.257, 3.723, 23.628], [8.953, 0.226, 23.569], [3.654, 1.97, 21.62], [7.779, 7.392, 19.334], [3.379, 4.394, 17.126], [2.118, 7.614, 19.37], [7.659, 1.972, 23.197], [10.319, 0.226, 22.094], [3.702, 3.718, 23.576], [5.973, 8.313, 18.719], [4.016, 2.049, 19.41], [6.182, 5.474, 21.806], [6.512, 3.726, 23.622], [1.26, 7.22, 23.622], [3.45, 2.422, 17.404], [8.952, 3.724, 23.562], [0.832, 6.623, 15.535], [3.654, 5.469, 21.62], [7.188, 1.181, 14.694], [0.936, 1.974, 21.812], [6.513, 7.225, 23.62], [10.219, 10.574, 19.982], [7.184, 9.844, 19.327], [5.099, 5.858, 11.944], [7.951, 4.719, 16.081], [4.736, 3.094, 12.918], [5.244, 6.879, 19.862], [4.221, 0.478, 16.553], [6.347, 10.331, 13.365], [5.374, 4.158, 11.692], [7.14, 8.812, 12.872], [8.267, 1.878, 10.555], [1.711, 3.509, 12.501], [8.745, 5.929, 19.656], [6.624, 7.704, 16.964], [6.347, 5.914, 15.707], [10.378, 0.97, 15.872], [5.762, 5.176, 19.313], [4.725, 10.488, 12.059], [7.208, 7.772, 14.297], [9.031, 9.826, 17.542], [0.224, 2.382, 14.412]]}, "run_times": ["melt and quench of 2 cells with the learned potential PET-MAD, 64 runs (164 atoms): 1,967 to 5,320 s each on 4 vCPUs (AMD EPYC, Intel Xeon).", "r²SCAN relaxation, 128 runs (164 atoms): 101 to 835 s each on 16 vCPUs (AMD EPYC, Intel Xeon).", "HSE06 single point, 4 runs (164 atoms): 487 to 615 s each on 16 vCPUs (AMD EPYC)."]}